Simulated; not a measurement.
{"formula": "C13H9N3O6S2", "space_group": "P-1", "property": "effective masses", "method": {"name": "r²SCAN+rVV10 without spin–orbit coupling or phonons, as the bare bands' conductivity masses, averaged over each edge's carriers at 300 K", "program": "The DFT code and BoltzTraP2 26.3.1"}, "notes": ["A carrier's mass is the harmonic mean over directions.", "The distance to the next band is the least at one k-point, among the states within 0.1 eV of the edge.", "A density-of-states mass gives the effective density of states at 300 K, and can lie under the conductivity mass where a band isn't parabolic.", "Values are capped at 50 mₑ. A heavier mass is only rough, and the interpolation's noise can make it far too light.", "Coordinates of k are in the reciprocal axes of the conventional cell."], "caution": "The crystal's structure or ground state is in some doubt; see the notes after the results.", "values": {"electron_mass_mₑ": 6.4, "electron_masses_by_direction_mₑ": {"at 7° from b": 4.2, "at 23° from [101]": 7.2, "at 22° from [10−1]": 10}, "electron_density_of_states_mass_mₑ": 6.2, "effective_density_of_conduction_states_at_300_K_per_cm3": 3.8e+20, "conduction_bottom_at": "near k = (0.45, 0.55, −0.35)", "distance_to_the_next_conduction_band_eV": 0.0, "hole_mass_mₑ": 37, "hole_masses_by_direction_mₑ": {"at 5° from [1−10]": 18, "at 16° from [110]": "over 50", "at 5° from the normal to the ab plane": "over 50"}, "hole_density_of_states_mass_mₑ": 16, "effective_density_of_valence_states_at_300_K_per_cm3": 1.7e+21, "valence_top_at": "zone-boundary point k = (0, 0.5, 0.5)", "distance_to_the_next_valence_band_eV": 0.0}, "structure": {"cell": {"a": 6.636, "b": 8.847, "c": 12.602, "alpha": 83.09, "beta": 88.13, "gamma": 71.25}, "sites": [["C", "2i", 0.0971, 0.0576, 0.2344], ["C", "2i", 0.0937, 0.0552, 0.3431], ["C", "2i", 0.1221, 0.5352, 0.7571], ["C", "2i", 0.169, 0.8994, 0.2051], ["C", "2i", 0.2232, 0.3596, 0.7505], ["C", "2i", 0.2178, 0.7791, 0.2918], ["C", "2i", 0.27, 0.2419, 0.8398], ["C", "2i", 0.2629, 0.2962, 0.652], ["C", "2i", 0.2927, 0.6208, 0.2627], ["C", "2i", 0.2983, 0.6232, 0.1538], ["C", "2i", 0.329, 0.1341, 0.6403], ["C", "2i", 0.3384, 0.0782, 0.8324], ["C", "2i", 0.3651, 0.0266, 0.7322], ["H", "2i", 0.0159, 0.5543, 0.8253], ["H", "2i", 0.0323, 0.592, 0.6845], ["H", "2i", 0.0528, 0.1657, 0.1788], ["H", "2i", 0.0475, 0.1563, 0.3891], ["H", "2i", 0.2429, 0.5922, 0.7673], ["H", "2i", 0.3404, 0.5115, 0.3177], ["H", "2i", 0.3475, 0.5215, 0.1086], ["H", "2i", 0.3527, 0.0943, 0.5617], ["H", "2i", 0.3714, -0.0072, 0.9035], ["O", "2i", 0.1736, 0.3637, 0.4737], ["O", "2i", 0.2526, 0.1824, 0.0226], ["O", "2i", 0.2446, 0.4232, 0.9618], ["O", "2i", 0.2943, 0.5232, 0.5516], ["O", "2i", 0.4511, 0.7629, 0.8065], ["O", "2i", 0.4609, 0.8118, 0.6339], ["N", "2i", 0.2527, 0.2865, 0.9491], ["N", "2i", 0.2403, 0.4035, 0.5519], ["N", "2i", 0.4315, 0.8545, 0.7236], ["S", "2i", 0.1755, 0.8631, 0.4103], ["S", "2i", 0.2152, 0.8151, 0.0866]], "relaxed_in": "r²SCAN+rVV10", "starting_structure": "a measured one from the Crystallography Open Database"}, "ground_state": {"method": "r²SCAN+rVV10", "program": "dft", "energy_above_hull_meV_per_atom": 529, "magnetic_order": "none"}, "notes_on_the_results": {"notes": ["Holes, whose edge lies at the zone-boundary point k = (0, 0.5, 0.5): 18.2 mₑ at 5° from [1−10], 65 at 16° from [110] and 88 at 5° from the normal to the ab plane, with a harmonic mean of 36.7. Their density-of-states mass, with all bands and valleys, is 16.3 mₑ. At the edge's own wavevector, the next band lies 0.02 eV lower. Among the states within 0.1 eV of the edge, that vertical distance falls to zero.", "The remaining notes are on the crystal's structure and ground state.", "In our tests on crystals of molecules, so narrow a gap in r²SCAN+rVV10 was typically 25 to 40% narrower than HSE06's, which may itself be too narrow."], "on_the_method": {"known_error": "We have no test on crystals of molecules or on bands as narrow as its electrons' and holes', whose masses depend strongly on the functional, and whose real carriers often hop as small polarons."}}, "run_times": {"this_property": ["r²SCAN+rVV10 single point with band energies, 6 runs (66 atoms, 18 k-points): from 9 s (bands at 2 k-points) to 2.6 min (bands at 320 k-points) on 16 vCPUs, summing to 6.0 min.", "BoltzTraP2, band interpolation and Boltzmann transport (66 atoms, 9 bands, 378 irreducible k-points): 4 s on 4 vCPUs (Intel Xeon).", "Together these used 97 vCPU-minutes."]}}